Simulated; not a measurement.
{"formula": "Fe2VSn", "space_group": "Fm-3m", "property": "formation and cohesive energy", "units": {"formation energy": "eV per atom", "cohesive energy": "eV per atom"}, "notes": ["The measured volume is a single paper's, mostly at room temperature, and other papers' can differ from it by 1 or 2%.", "These energies are for 0 K, without zero-point motion, and without spin–orbit coupling unless their method names it.", "The starting structure is a measured one from the Crystallography Open Database, with 4 atoms in the primitive cell.", "Each ground state has the lowest of a few collinear magnetic orders, which needn't be the real crystal's.", "A method without structure_from relaxed the crystal itself. Its time sums all of its runs on this crystal, with any search of magnetic orders. A method with structure_from starts from that ground state, whose runs its time leaves out, and so does one with relaxed_again_from, which then relaxes the crystal by its own method. Runs on elements and free atoms, which many crystals share, are mostly left out too. Machines differ, so like runs' times can differ severalfold. K-points are counted before symmetry."], "notes_on_several_methods": [{"methods": ["r²SCAN", "r²SCAN+D3", "r²SCAN+D4", "r²SCAN, corrected for spin–orbit coupling"], "note": "r²SCAN puts grey tin, the reference for Sn, too far below white tin, so a metal's formation energy can be about 0.1 eV too high for each Sn atom."}], "calculated": {"learned potentials": [{"method": "MACE-MPA-0 (a learned potential that was trained on PBE), at its own relaxed structure and not DFT's", "program": "UPET 0.3.1; MACE 0.3.16; ASE 3.30", "values": {"formation energy": -0.01}, "vCPU_hours": 0.34, "longest_run": "The learned potentials MACE-MPA-0, PET-MAD, PET-OMat and PET-OMATPES, relaxation in each (20 atoms): 32 s on 4 vCPUs (Intel Xeon)", "time_is_shared_with": ["PET-OMATPES", "PET-OMat"]}, {"method": "PET-OMat (a learned potential that was trained on PBE), at its own relaxed structure and not DFT's", "program": "UPET 0.3.1; MACE 0.3.16; ASE 3.30", "values": {"formation energy": -0.006}, "vCPU_hours": 0.34, "longest_run": "The learned potentials MACE-MPA-0, PET-MAD, PET-OMat and PET-OMATPES, relaxation in each (20 atoms): 32 s on 4 vCPUs (Intel Xeon)", "time_is_shared_with": ["PET-OMATPES", "MACE-MPA-0"]}, {"method": "PET-OMATPES (a learned potential that was trained on r²SCAN), at its own relaxed structure and not DFT's", "program": "UPET 0.3.1; MACE 0.3.16; ASE 3.30", "notes": ["In our tests against r²SCAN, PET-OMATPES's formation energies were typically 0.1 eV too high for each Fe (with a scatter of 0.15)."], "values": {"formation energy": 0.049}, "vCPU_hours": 0.34, "longest_run": "The learned potentials MACE-MPA-0, PET-MAD, PET-OMat and PET-OMATPES, relaxation in each (20 atoms): 32 s on 4 vCPUs (Intel Xeon)", "time_is_shared_with": ["PET-OMat", "MACE-MPA-0"]}], "the local density approximation": [{"method": "LDA", "program": "our DFT code", "notes": ["Its PAW files were made for PBE, and in tests two programs' LDA formation energies typically differed by 0.01 eV per atom, and by 0.02 in oxides."], "values": {"formation energy": -0.042}, "volume_above_measured_percent": -5.1, "magnetic_order": "antiferromagnetic", "vCPU_hours": 0.34, "longest_run": "Our DFT code, LDA relaxation (8 atoms, 360 k-points, spin-polarised, 6 steps): 23 s on 4 vCPUs (Intel Xeon)"}], "GGAs": [{"method": "AM05", "program": "VASP 6.6.1", "values": {"formation energy": -0.08}, "volume_above_measured_percent": -2.2, "magnetic_order": "antiferromagnetic", "notes_on_the_results": {"notes": ["Its formation energy is from hcp Fe (space group P6_3/mmc, antiferromagnetic in AM05, unlike the real metal; AM05 puts this form 46 meV per atom lower than bcc Fe), bcc V (space group Im-3m) and grey Sn (space group Fd-3m)."]}}, {"method": "BLYP", "program": "our DFT code", "values": {"formation energy": 0.106}, "volume_above_measured_percent": 7.8, "magnetic_order": "antiferromagnetic", "vCPU_hours": 0.33, "longest_run": "Our DFT code, BLYP relaxation (8 atoms, 294 k-points, spin-polarised, 7 steps): 25 s on 4 vCPUs (Intel Xeon)"}, {"method": "PBE", "program": "VASP 6.6.1", "values": {"formation energy": -0.031}, "volume_above_measured_percent": 3.0, "magnetic_order": "antiferromagnetic"}, {"method": "PBE", "program": "our DFT code", "values": {"formation energy": -0.03}, "volume_above_measured_percent": 3.0, "magnetic_order": "antiferromagnetic", "vCPU_hours": 0.33, "longest_run": "Our DFT code, PBE relaxation (8 atoms, 392 k-points, spin-polarised, 6 steps): 28 s on 4 vCPUs (Intel Xeon)"}, {"method": "PBEsol", "program": "our DFT code", "values": {"formation energy": -0.069}, "volume_above_measured_percent": -1.7, "magnetic_order": "antiferromagnetic", "vCPU_hours": 0.34, "longest_run": "Our DFT code, PBEsol single point (8 atoms, 768 k-points, spin-polarised): 21 s on 4 vCPUs (Intel Xeon)", "notes_on_the_results": {"notes": ["Its formation energy is from hcp Fe (space group P6_3/mmc, antiferromagnetic in PBEsol, unlike the real metal; PBEsol puts this form 37 meV per atom lower than bcc Fe), bcc V (space group Im-3m) and white Sn (space group I4_1/amd; PBEsol puts this form 26 meV per atom lower than grey Sn)."]}}, {"method": "PBEsol", "program": "VASP 6.6.1", "values": {"formation energy": -0.069}, "volume_above_measured_percent": -1.7, "magnetic_order": "antiferromagnetic", "notes_on_the_results": {"notes": ["Its formation energy is from hcp Fe (space group P6_3/mmc, antiferromagnetic in PBEsol, unlike the real metal; PBEsol puts this form 36 meV per atom lower than bcc Fe), bcc V (space group Im-3m) and white Sn (space group I4_1/amd; PBEsol puts this form 30 meV per atom lower than grey Sn)."]}}, {"method": "revPBE", "program": "our DFT code", "values": {"formation energy": -0.007}, "volume_above_measured_percent": 5.2, "magnetic_order": "antiferromagnetic", "vCPU_hours": 0.31, "longest_run": "Our DFT code, revPBE relaxation (8 atoms, 360 k-points, spin-polarised, 6 steps): 24 s on 4 vCPUs (Intel Xeon)"}, {"method": "RPBE", "program": "our DFT code", "values": {"formation energy": 0.002}, "volume_above_measured_percent": 6.1, "magnetic_order": "antiferromagnetic", "vCPU_hours": 0.31, "longest_run": "Our DFT code, RPBE single point (4 atoms, 8×8×8 k-mesh, spin-polarised, light settings): 36 s on 4 vCPUs (Intel Xeon)"}], "GGAs with dispersion forces": [{"method": "BEEF-vdW", "program": "VASP 6.6.1", "values": {"formation energy": 0.0}, "volume_above_measured_percent": 4.8, "magnetic_order": "antiferromagnetic"}, {"method": "optB88-vdW", "program": "VASP 6.6.1", "values": {"formation energy": -0.024}, "volume_above_measured_percent": 2.2, "magnetic_order": "antiferromagnetic"}, {"method": "PBE+D3", "program": "our DFT code", "values": {"formation energy": -0.085}, "volume_above_measured_percent": -0.6, "magnetic_order": "antiferromagnetic", "vCPU_hours": 0.38, "longest_run": "Our DFT code, PBE+D3 relaxation (8 atoms, 392 k-points, spin-polarised, 7 steps): 29 s on 4 vCPUs (Intel Xeon)"}, {"method": "rev-vdW-DF2", "program": "VASP 6.6.1", "values": {"formation energy": -0.055}, "volume_above_measured_percent": 0.6, "magnetic_order": "antiferromagnetic"}, {"method": "revPBE+D3", "program": "our DFT code", "values": {"formation energy": -0.105}, "volume_above_measured_percent": -1.8, "magnetic_order": "antiferromagnetic", "vCPU_hours": 0.33, "longest_run": "Our DFT code, revPBE+D3 single point (8 atoms, 864 k-points, spin-polarised): 21 s on 4 vCPUs (Intel Xeon)"}, {"method": "rVV10", "program": "VASP 6.6.1", "values": {"formation energy": 0.002}, "volume_above_measured_percent": 4.1, "magnetic_order": "antiferromagnetic"}, {"method": "vdW-DF-cx", "program": "VASP 6.6.1", "values": {"formation energy": -0.078}, "volume_above_measured_percent": -1.0, "magnetic_order": "antiferromagnetic"}, {"method": "vdW-DF2", "program": "VASP 6.6.1", "values": {"formation energy": 0.128}, "volume_above_measured_percent": 10.3, "magnetic_order": "antiferromagnetic"}, {"method": "vdW-DF3-opt2", "program": "VASP 6.6.1", "values": {"formation energy": -0.057}, "volume_above_measured_percent": 0.2, "magnetic_order": "antiferromagnetic"}, {"method": "BEEF-vdW, with its ensemble's spread", "program": "VASP 6.6.1", "relaxed_again_from": "r²SCAN", "magnetic_order_of_its_ground_state": "antiferromagnetic", "uncertainty_of_the_calculation": {"formation energy": 0.1}, "values": {"formation energy": 0.0}}], "meta-GGAs": [{"method": "r²SCAN", "program": "our DFT code", "values": {"formation energy": 0.044, "cohesive energy": 4.27}, "volume_above_measured_percent": 4.0, "magnetic_order": "antiferromagnetic", "vCPU_hours": 0.35, "longest_run": "Our DFT code, r²SCAN single point (8 atoms, 768 k-points, spin-polarised): 29 s on 4 vCPUs (Intel Xeon)"}, {"method": "r²SCAN", "program": "VASP 6.6.1", "values": {"formation energy": 0.046, "cohesive energy": 4.25}, "volume_above_measured_percent": 4.2, "magnetic_order": "antiferromagnetic"}, {"method": "r²SCAN", "program": "ABINIT 10.8.3", "values": {"formation energy": 0.043}, "volume_above_measured_percent": 4.2, "magnetic_order": "antiferromagnetic"}, {"method": "r²SCAN+D3", "program": "our DFT code", "values": {"formation energy": 0.015}, "volume_above_measured_percent": 2.2, "magnetic_order": "antiferromagnetic", "vCPU_hours": 0.31, "longest_run": "Our DFT code, r²SCAN+D3 single point (8 atoms, 768 k-points, spin-polarised): 32 s on 4 vCPUs (Intel Xeon)"}, {"method": "r²SCAN+D4", "program": "our DFT code", "values": {"formation energy": 0.019}, "volume_above_measured_percent": 3.1, "magnetic_order": "antiferromagnetic", "vCPU_hours": 0.28, "longest_run": "Our DFT code, r²SCAN+D4 single point (8 atoms, 256 k-points, spin-polarised, light settings): 14 s on 4 vCPUs (Intel Xeon)"}, {"method": "r²SCAN+rVV10", "program": "our DFT code", "values": {"formation energy": 0.013, "cohesive energy": 4.55}, "volume_above_measured_percent": 2.8, "magnetic_order": "antiferromagnetic", "vCPU_hours": 0.38, "longest_run": "Our DFT code, r²SCAN+rVV10 single point (8 atoms, 256 k-points, spin-polarised, light settings): 26 s on 4 vCPUs (Intel Xeon)"}, {"method": "r²SCAN+rVV10, corrected for spin–orbit coupling", "program": "our DFT code", "structure_from": "r²SCAN+rVV10", "spin_orbit_shift_from": {"formation energy": "r²SCAN+rVV10+SOC in our DFT code", "cohesive energy": "r²SCAN+rVV10+SOC in our DFT code"}, "values": {"formation energy": 0.014}, "vCPU_hours": 0.47, "longest_run": "Our DFT code, r²SCAN+rVV10+SOC single point with density of states (8 atoms, 245 k-points, 1,960-point k-mesh for the density of states): 1.8 min on 16 vCPUs (AMD EPYC)"}, {"method": "r²SCAN, corrected for spin–orbit coupling", "program": "our DFT code", "structure_from": "r²SCAN", "spin_orbit_shift_from": {"formation energy": "r²SCAN+SOC in our DFT code", "cohesive energy": "r²SCAN+SOC in our DFT code"}, "values": {"formation energy": 0.044}, "vCPU_hours": 0.25, "longest_run": "Our DFT code, r²SCAN+SOC single point with density of states (8 atoms, 245 k-points, 1,960-point k-mesh for the density of states): 57 s on 16 vCPUs (AMD EPYC)"}], "hybrid functionals": [{"method": "HSE06", "program": "our DFT code", "values": {"formation energy": 0.058}, "volume_above_measured_percent": 7.7, "magnetic_order": "antiferromagnetic", "vCPU_hours": 6.9, "longest_run": "Our DFT code, HSE06 relaxation (8 atoms, 216 k-points, spin-polarised, 5 steps): 14 min on 16 vCPUs (Intel Xeon)", "notes_on_the_results": {"notes": ["Its formation energy is from ferromagnetic bcc Fe (space group Im-3m), bcc V (space group Im-3m, ferromagnetic in the lowest state that our search found in HSE06, unlike the real metal; the moments lower it by about 35 meV per atom) and grey Sn (space group Fd-3m)."]}}, {"method": "HSE06+D3", "program": "our DFT code", "values": {"formation energy": -0.015}, "volume_above_measured_percent": 2.3, "magnetic_order": "antiferromagnetic", "vCPU_hours": 5.1, "longest_run": "Our DFT code, HSE06+D3 relaxation (8 atoms, 216 k-points, spin-polarised, 4 steps): 7.3 min on 16 vCPUs (AMD EPYC)", "notes_on_the_results": {"notes": ["Its formation energy is from ferromagnetic bcc Fe (space group Im-3m), bcc V (space group Im-3m, ferromagnetic in the lowest state that our search found in HSE06+D3, unlike the real metal; the moments lower it by about 35 meV per atom) and grey Sn (space group Fd-3m)."]}}, {"method": "HSEsol", "program": "our DFT code", "values": {"formation energy": 0.036}, "volume_above_measured_percent": 3.7, "magnetic_order": "antiferromagnetic", "vCPU_hours": 6.3, "longest_run": "Our DFT code, HSEsol relaxation (8 atoms, 216 k-points, spin-polarised, 4 steps): 12 min on 16 vCPUs (AMD EPYC)", "notes_on_the_results": {"notes": ["Its formation energy is from ferromagnetic bcc Fe (space group Im-3m), bcc V (space group Im-3m, ferromagnetic in the lowest state that our search found in HSEsol, unlike the real metal) and grey Sn (space group Fd-3m)."]}}, {"method": "PBE0", "program": "our DFT code", "values": {"formation energy": 0.047}, "volume_above_measured_percent": 7.3, "magnetic_order": "antiferromagnetic", "vCPU_hours": 9.1, "longest_run": "Our DFT code, PBE0 relaxation (8 atoms, 216 k-points, spin-polarised, 3 steps): 11 min on 16 vCPUs (AMD EPYC)", "notes_on_the_results": {"notes": ["Its formation energy is from ferromagnetic bcc Fe (space group Im-3m), bcc V (space group Im-3m, ferromagnetic in the lowest state that our search found in PBE0, unlike the real metal) and grey Sn (space group Fd-3m)."]}}, {"method": "r²SCAN0", "program": "our DFT code", "values": {"formation energy": 0.076}, "volume_above_measured_percent": 15.3, "magnetic_order": "ferrimagnetic", "vCPU_hours": 15, "longest_run": "Our DFT code, r²SCAN0 relaxation (8 atoms, 216 k-points, spin-polarised, 4 steps): 23 min on 16 vCPUs (AMD EPYC)", "notes_on_the_results": {"notes": ["Its formation energy is from ferromagnetic bcc Fe (space group Im-3m), bcc V (space group Im-3m, ferromagnetic in the lowest state that our search found in r²SCAN0, unlike the real metal) and grey Sn (space group Fd-3m)."]}}, {"method": "HSE06, corrected for spin–orbit coupling", "program": "our DFT code", "structure_from": "HSE06", "spin_orbit_shift_from": {"formation energy": "r²SCAN+SOC in our DFT code"}, "values": {"formation energy": 0.058}, "vCPU_hours": 0.51, "longest_run": "Our DFT code, r²SCAN+SOC single point with density of states (8 atoms, 245 k-points, 1,960-point k-mesh for the density of states): 1.9 min on 16 vCPUs (Intel Xeon)", "notes_on_the_results": {"notes": ["Its formation energy is from ferromagnetic bcc Fe (space group Im-3m), bcc V (space group Im-3m, ferromagnetic in the lowest state that our search found in HSE06, unlike the real metal; the moments lower it by about 35 meV per atom) and grey Sn (space group Fd-3m)."]}}], "the RPA": [{"method": "RPA", "program": "VASP 6.6.1", "structure_from": "r²SCAN", "magnetic_order_of_its_ground_state": "antiferromagnetic", "qualified_as": {"formation energy": "from white Sn"}, "uncertainty_of_the_calculation": {"formation energy": 0.05}, "notes": ["In our two tests on magnetic alloys the RPA was no surer than r²SCAN.", "The RPA's orbitals, r²SCAN's and not PBEsol's, were chosen here partly because they matched measured energies and volumes slightly better, in tests that may have included this crystal."], "values": {"formation energy": -0.05}}]}, "without_a_value": [{"methods": ["optB86b-vdW in VASP"], "why": "It ran, and gave no value of this that we count. Its report says: Elemental Fe couldn't be calculated in optB86b-vdW, so there is no formation energy."}, {"methods": ["PBE+U in our DFT code"], "why": "Our set-up doesn't run it: PBE+U's Hubbard U and elements' energies were fitted to oxides, and don't hold in an alloy."}, {"methods": ["SCAN in VASP"], "why": "Our set-up doesn't run it."}, {"methods": ["revTPSS in VASP"], "why": "Our set-up doesn't run it."}, {"methods": ["r²SCAN-L in VASP"], "why": "Our set-up doesn't run it."}, {"methods": ["OFR2 in VASP"], "why": "It gave no result. The electrons settled in another state when the bands were calculated."}, {"methods": ["AFQMC on cohesion, on r²SCAN in our DFT code"], "why": "Our set-up doesn't run it: As it's set up here, AFQMC walks closed shells at one k-point, so it takes only an insulator without moments, and this crystal isn't one."}, {"methods": ["diffusion Monte Carlo on cohesion, on r²SCAN in our DFT code"], "why": "Our set-up doesn't run it: As it's set up here, diffusion Monte Carlo takes only an insulator without moments, and this crystal isn't one."}]}